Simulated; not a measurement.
{"formula": "SrCu4BiP2", "space_group": "P4/mmm", "property": "plasma frequency and Fermi velocity", "method": {"name": "r²SCAN", "program": "The DFT code and BoltzTraP2 26.3.1", "known_error": "In our tests on 28 metals, its plasma frequencies missed the measured ones by 13% in the median and were mostly too high, most of all in the magnets Fe and FeSn, at 1.7 and 2.6 times the measured."}, "notes": ["BoltzTraP2 interpolated the bands from 355 irreducible k-points. The sums over the Fermi surface are at 300 K, without spin–orbit coupling. The plasma frequency is Drude's, unscreened. All electrons are taken to have one mean free path λ, which isn't calculated. Correlations that make electrons heavier are left out."], "structure": {"cell": {"a": 3.949, "c": 9.474}, "sites": [["Sr", "1a", 0, 0, 0], ["Cu", "4i", 0, 0.5, 0.2897], ["Bi", "1b", 0, 0, 0.5], ["P", "2h", 0.5, 0.5, 0.1718]], "relaxed_in": "r²SCAN", "starting_structure": "a calculated one from the Alexandria database"}, "values": {"plasma_frequency_eV": 4.46, "rms_fermi_velocity_1e5_m_per_s": 6.92, "resistivity_times_mean_free_path_1e-16_ohm_m2": 17.7, "lowest_plasma_frequency_eV": 3.87, "highest_plasma_frequency_eV": 4.73, "resistivity_times_mean_free_path_along_best_axis_1e-16_ohm_m2": 15.3, "resistivity_times_mean_free_path_along_worst_axis_1e-16_ohm_m2": 25.8}, "ground_state": {"method": "r²SCAN", "program": "dft", "energy_above_hull_meV_per_atom": 83, "magnetic_order": "none"}, "notes_on_the_results": {"notes": ["The plasma frequency is 4.73 eV in the ab plane and 3.87 along c, with a root mean square of 4.46. On their own k-mesh, these sums have 0.29 states per eV and atom at the Fermi level.", "The resistivity times λ is 15.3 × 10⁻¹⁶ Ω m² in the ab plane and 25.8 along c, with a harmonic mean of 17.7."]}, "run_times": {"this_property": ["r²SCAN single point with band energies, 2 runs (8 atoms, 294 k-points): 14 s (bands at 60 k-points) and 15 s (bands at 147 k-points) on 4 vCPUs (AMD EPYC).", "r²SCAN single point with band energies, 3 runs (8 atoms, 294 k-points): from 9 s (bands at 355 k-points) to 17 s (bands at 320 k-points) on 16 vCPUs (AMD EPYC), summing to 41 s.", "BoltzTraP2, band interpolation and Boltzmann transport, 3 runs (8 atoms, 5 bands): from 8 s (60 irreducible k-points) to 11 s (355 irreducible k-points) on 4 vCPUs (Intel Xeon), summing to 28 s.", "Together these used 15 vCPU-minutes."]}}